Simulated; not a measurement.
{"film": "amorphous Ga–Zn oxide (Ga:Zn = 1:2)", "defect": "one added H", "method": "Plane-wave PAW DFT in VASP 6.6.1, with the potentials In_d, Ga_d_GW, Zn, O and H, at 450 eV, in a periodic amorphous cell of about 72 metal atoms, made self-consistent at the one k-point (¼, ¼, ¼). Each run begins with a rough one in PBEsol, which in a charged cell gives a BRMIX warning, as it starts from neutral atoms. Every run is a single point at a structure that r²SCAN relaxed in our DFT code, in a cell that a learned potential had quenched. A defect's structure is a minimum from a search about one site. It needn't be the lowest there, nor its charge the stable one. The cell has one defect for about 100 O, and a uniform background cancels any charge. Its O are matched to the perfect film's by the least movement, which also names any vacant site, and a distance from the defect is from the nearest of that site and its H. r²SCAN and LAK are meta-GGAs, and HSE06 is a screened hybrid. A quadrupole coupling, as NMR sees it, is C_Q = eQV_zz/h, where V_zz is the largest principal value in size of the electric field gradient at the nucleus, with the atoms at rest and no spin. η is that tensor's asymmetry, from 0 to 1, and near 1 the sign of C_Q means little. Q is 2.85783 for ²H, −25.58 for ¹⁷O, 772 for ¹¹⁵In, 107 for ⁷¹Ga and 122 for ⁶⁷Zn, in mb (Pyykkö, Mol. Phys. 116, 1328, 2018), the last good to 8%. The cores are frozen, so their polarisation is left out. The atoms described are any H, any hydroxyl's O, the nearest metal to any H on metal and, where electrons are trapped, the nearby metal or pair of metals whose spheres gain most s electrons in r²SCAN. Beside an H, those must also match the metals that hold the electrons in our DFT code. If that leaves no O or no metal, the most changed one is added, which is that within 4 Å whose 1s level the defect moves most, up or down. In, Ga and Zn count as bonded to O within 2.65, 2.35 and 2.5 Å, and to H within 2.45, 2.2 and 2.25, and H to O within 1.3.", "film's_making": "The film is modelled by 7 cubic, periodic and stoichiometric cells of 156 atoms, with no surface and no hydrogen of their own. A learned potential cooled each from a melt, at 30 K/ps from 1,900 to 700 K, at no pressure. Most compositions were cooled more slowly, but those like this one then tend to crystallise. 1 more of this film's cells was dropped for beginning to crystallise. r²SCAN relaxed the cells to zero pressure, though a cube keeps a shear stress of about 1 GPa, and aged them: it put a vacancy (neutral, and +2) or a proton at each O, or a hydride beside each metal atom, relaxed, undid that and relaxed again, and kept any form that was over 0.04 eV lower with no O–O or metal–metal bond. A wider search can still find lower ones. A sputtered or ALD film isn't made so, and its structure may differ.", "known_errors": "Against PySCF's r²SCAN with all electrons in 11 small molecules, the gradients at In, Ga and Zn were on average 10 to 12% too small with the usual potentials, and 2 to 4% with semicore ones, which free the next s and p shells. With either they were about 4% too small at O, and 3% too large at H. In four cells of amorphous InGaZnO₄, semicore potentials raised In's by 10%, Ga's by 9% and Zn's by 4%. No value here is corrected for that. In five defects' cells with the usual potentials, a cutoff of 600 eV or four k-points moved an element's in r²SCAN by under 1% on average. No larger cell was tried, and no second code has repeated a film.", "lab_check": "Against seven measured couplings of Zn, Ga and O in crystalline oxides and hydroxides, r²SCAN's median miss was 20%, which misses our bar of 15%, LAK's 20% and HSE06's 18%. r²SCAN's were 20 to 26% too small at three Ga, 43% at the one Zn, and up to 17% too large at three O. With semicore potentials, which we tried afterwards, its median miss was 18%. We found none at In or H, or in a film.", "series": "Quadrupole couplings: added H atoms in amorphous Ga–Zn oxide (Ga:Zn = 1:2)", "cell": {"name": "cell 5, site 126", "atoms_with_no_defect": "Ga24 Zn48 O84", "side_Å": 12.67, "film's_density_g/cm³": 5.14}, "charge": "+1", "hydrogen_is": "a hydroxyl", "atoms_within_4_Å_of_the_defect_or_described_below,_by_their_numbers_in_this_cell,_xyz_in_Å": "H 156: 0.00 0.00 0.00; O 108: -0.31 -0.92 -0.17; O 136: 1.06 1.34 0.27; Zn 28: 1.29 -1.56 -1.11; Zn 70: -2.11 -0.86 -1.08; Ga 5: 0.81 1.33 2.10; Zn 68: 0.15 -2.30 1.57; O 125: -0.58 0.27 2.84; Ga 7: 0.91 2.55 -1.13; O 132: 0.58 1.49 -2.59; O 137: 1.84 -0.34 2.47; O 126: -2.18 0.77 -2.08; Zn 59: -2.22 -0.46 2.14; Zn 71: 2.99 1.02 -0.39; O 134: 2.75 -0.46 -1.66; O 122: 1.46 -2.94 0.32; O 118: -3.23 -0.74 0.51; O 78: -0.46 2.93 2.08; Ga 8: -0.99 0.89 -3.43; O 103: -1.74 -2.48 2.16; O 142: 0.87 -3.09 -2.34", "about_this_form": ["The film doesn't go back once this defect is undone, so its changes include a lasting rearrangement."], "nuclei": [{"nucleus": "²H of atom 156", "is": "a hydroxyl's H", "neighbours_(and_how_many_O_each_metal_has)": "nearest O at 0.990 and 1.73 Å; its O has Zn at 1.96 Å (4 O), Zn at 2.02 Å (4 O), Zn at 2.27 Å (4 O)", "C_Q_MHz": {"r²SCAN": 0.221, "LAK": 0.219, "HSE06": 0.221}, "η": {"r²SCAN": 0.01, "LAK": 0.01, "HSE06": 0.01}}, {"nucleus": "¹⁷O of atom 108", "is": "a hydroxyl's O", "neighbours_(and_how_many_O_each_metal_has)": "Zn at 1.96 Å (4 O), Zn at 2.02 Å (4 O), Zn at 2.27 Å (4 O); H at 0.990 Å", "from_the_defect_Å": 0.99, "in_the_perfect_film": "Zn at 1.93 Å (4 O), Ga at 2.00 Å (5 O), Zn at 2.01 Å (4 O), Zn at 2.04 Å (5 O)", "moved_from_there_Å": 2.08, "in_the_perfect_film_in_r²SCAN": {"C_Q_MHz": -2.09, "η": 0.46}, "C_Q_MHz": {"r²SCAN": -4.2, "LAK": -4.5, "HSE06": -4.27}, "η": {"r²SCAN": 0.22, "LAK": 0.17, "HSE06": 0.23}}, {"nucleus": "⁶⁷Zn of atom 68", "is": "the most changed metal within 4 Å", "neighbours": "O at 1.92, 1.99, 2.06 and 2.27 Å; nearest metal Ga at 2.84 Å", "from_the_defect_Å": 2.79, "in_the_perfect_film": "O at 1.87, 1.94 and 1.96 Å; nearest metal Ga at 2.85 Å", "moved_from_there_Å": 0.34, "in_the_perfect_film_in_r²SCAN": {"C_Q_MHz": 48.3, "η": 0.49}, "C_Q_MHz": {"r²SCAN": 32.5, "LAK": 33.2, "HSE06": 32.9}, "η": {"r²SCAN": 0.8, "LAK": 0.79, "HSE06": 0.84}}], "other_atoms_within_4_Å": {"columns": "the atom (and its neighbours), its distance from the defect in Å, C_Q in MHz in the perfect film in r²SCAN, the same here in r²SCAN, LAK and HSE06, and η here in r²SCAN", "rows": ["O 136 (Ga2Zn) 1.73 -4.13 -3.93 -3.67 -4.16 0.58", "Zn 28 (4 O) 2.31 25.5 18.3 18.8 -19.1 0.99", "Zn 70 (4 O) 2.52 35.3 -12.1 -12.2 -12.7 0.84", "Ga 5 (5 O) 2.62 12.5 10.8 11.1 11.3 0.91", "O 125 (Ga2Zn) 2.91 4.56 4.62 4.42 4.73 0.21", "Ga 7 (4 O) 2.94 11.7 -9.3 -9.3 -9.6 0.98", "O 132 (Ga2Zn) 3.05 4.99 5.04 4.64 5.25 0.58", "O 137 (Ga3) 3.10 4.06 -3.75 -3.56 -3.90 0.77", "O 126 (GaZn2) 3.11 4.35 5.53 5.13 5.75 0.08", "Zn 59 (4 O) 3.12 26.4 25.6 25.9 26.1 0.57", "Zn 71 (4 O) 3.18 21.0 23.3 23.8 23.7 0.77", "O 134 (GaZn3) 3.25 1.88 2.55 2.40 2.66 0.32", "O 122 (GaZn3) 3.30 2.27 -1.93 1.88 -1.98 0.98", "O 118 (Zn4) 3.35 1.78 2.40 2.28 2.41 0.58", "O 78 (Ga2Zn2) 3.62 2.72 2.71 2.53 2.81 0.61", "Ga 8 (5 O) 3.68 -23.6 -25.6 -25.8 -26.9 0.80", "O 103 (GaZn3) 3.72 3.02 2.41 -2.36 2.51 1.00", "O 142 (GaZn3) 3.97 -3.63 -3.05 -2.99 -3.16 0.43"]}, "run_times": ["r²SCAN ground state, with core levels and field gradients, in VASP, 2 runs (156 to 157 atoms): 407 to 606 s each on 16 vCPUs (AMD EPYC, Intel Xeon).", "LAK ground state, with core levels and field gradients, in VASP (157 atoms): 398 s on 16 vCPUs (Intel Xeon).", "HSE06 ground state, with core levels and field gradients, in VASP (157 atoms): 2,765 s on 16 vCPUs (AMD EPYC)."]}